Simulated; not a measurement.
{"material": "amorphous Hf₀.₉Al₀.₁O₁.₉₅ on 4H-SiC", "family": "amorphous insulators on GaN and silicon carbide", "design": {"channel": "4H-SiC", "host": "Hf", "guest": "Al", "share": 0.1, "nitrogen": 0}, "what": "one periodic stack of amorphous Hf₀.₉Al₀.₁O₁.₉₅ and 4H-SiC(0001), with two interfaces", "formula": "Al4Hf31C120H24O80Si120", "method": "Quenched from the melt with the learned potential PET-MAD, and partly relaxed in r²SCAN with the channel's inner planes held. The barriers use this stack's line-up, HSE06 edges for the channel, and dielectric-dependent PBE0 edges for the vibrating glass. The channel is two mirrored halves, whose backs are capped with hydrogen and face each other across a gap.", "check_against_measurements": {"summary": "Barriers for holes were compared with 18 photoemission values from three groups, mostly of simple oxides on GaN. A change of insulator within one group's values was 0.63 eV off, against 1.03 eV for predicting no change, but among the metal oxides alone it was hardly better than predicting no change. Barriers for electrons failed the same check (1.6 eV off, no better than no change), and oxynitrides, the interface's own dipole and the other properties are unchecked.", "properties": {"barrier for holes": {"bar": "missed, with an error in a change of 0.63 eV, where 0.5 was allowed and predicting no change gives 1.03", "least_change_taken_as_resolved": "0.65 eV"}}, "failed": {"barrier for electrons": "an error in a change of 1.63 eV, against a bar of 0.50 and 1.60 for predicting no change"}}, "known_limit": "Against 12 measured cases on GaN and SiC, ten of this method's conduction edges were within about 0.8 eV, as often high as low. MgO's was about 3 eV too low, and that of an oxide of Al and Ti 1.5 eV too high. So a change in the barrier for electrons between insulators was no better than predicting none.", "caveats": ["By our own rule, a cell is partly crystallised if its cations' strongest Bragg peak is over half a perfect crystal's. Glassy ones have 0.15 to 0.4 of it, and some lie between.", "The hybrid's gaps of these glasses can miss those of real films by about 2 eV either way. Silica's is 9.9 eV against a measured 8.9 (Afanas'ev and Stesmans, 2000), and MgO's barriers on GaN are 2.3 eV for holes and 0.1 for electrons, against a measured 1.2 and 2.8 (Supardan and colleagues, 2019)."], "against_photoemission": "This very pair wasn't compared. In the check's HfO₂ on 4H-SiC, the insulator's conduction edge over the channel's valence edge is 0.23 eV above one group's measured value, and the barrier for holes is 0.57 eV above one group's measured value. This design may miss by another amount.", "quench_ps": 13.8, "partly_crystallised": false, "strongest_bragg_peak_of_the_cations": 0.244, "barriers_ev": {"electrons": 0.765, "holes": 2.166}, "r2scan_gap_at_one_k_point_ev": 2.924, "largest_force_left_ev_angstrom": 0.039, "structure_from_learned_potential": {"lattice_angstrom": [[9.228, 5.328, 0.0], [-9.228, 5.328, 0.0], [0.0, 0.0, 45.67]], "sites_fractional": [["Si", 0.9973, 0.4989, 0.5992], ["Si", 0.165, 0.8374, 0.6012], ["Si", 0.9992, 0.0044, 0.5988], ["Si", 0.1683, 0.3357, 0.5988], ["Si", 0.3329, 0.6725, 0.5994], ["Si", 0.3334, 0.1728, 0.6017], ["Si", 0.4989, 0.5033, 0.5992], ["Si", 0.667, 0.8345, 0.5999], ["Si", 0.4954, 0.0001, 0.6008], ["Si", 0.6665, 0.3359, 0.6014], ["Si", 0.8314, 0.6703, 0.6007], ["Si", 0.8284, 0.1654, 0.6002], ["C", 0.1641, 0.6696, 0.5868], ["C", 0.3314, 0.0036, 0.5875], ["C", 0.1683, 0.1695, 0.5859], ["C", 0.3331, 0.5052, 0.5856], ["C", 0.5006, 0.8364, 0.5865], ["C", 0.5001, 0.3354, 0.587], ["C", 0.6658, 0.6692, 0.586], ["C", 0.831, 0.0013, 0.5861], ["C", 0.663, 0.1674, 0.5869], ["C", 0.8322, 0.5024, 0.587], ["C", 0.9996, 0.8357, 0.5866], ["C", 0.9973, 0.3317, 0.5863], ["Si", 0.1659, 0.6674, 0.5451], ["Si", 0.3329, 0.0009, 0.5455], ["Si", 0.1674, 0.1671, 0.5448], ["Si", 0.3334, 0.5011, 0.5446], ["Si", 0.5003, 0.8338, 0.545], ["Si", 0.4999, 0.3331, 0.5453], ["Si", 0.6666, 0.6673, 0.5448], ["Si", 0.8327, 0.0002, 0.5448], ["Si", 0.6657, 0.1667, 0.5453], ["Si", 0.8329, 0.5004, 0.5452], ["Si", 0.0002, 0.8334, 0.5451], ["Si", 0.9991, 0.3326, 0.5449], ["C", 0.1667, 0.5, 0.5312], ["C", 0.3333, 0.8333, 0.5312], ["C", 0.1667, 1.0, 0.5312], ["C", 0.3333, 0.3333, 0.5312], ["C", 0.5, 0.6667, 0.5312], ["C", 0.5, 0.1667, 0.5312], ["C", 0.6667, 0.5, 0.5312], ["C", 0.8333, 0.8333, 0.5312], ["C", 0.6667, 1.0, 0.5312], ["C", 0.8333, 0.3333, 0.5312], ["C", 0.0, 0.6667, 0.5312], ["C", 0.0, 0.1667, 0.5312], ["Si", 0.1667, 0.5, 0.4898], ["Si", 0.3333, 0.8333, 0.4898], ["Si", 0.1667, 1.0, 0.4898], ["Si", 0.3333, 0.3333, 0.4898], ["Si", 0.5, 0.6667, 0.4898], ["Si", 0.5, 0.1667, 0.4898], ["Si", 0.6667, 0.5, 0.4898], ["Si", 0.8333, 0.8333, 0.4898], ["Si", 0.6667, 1.0, 0.4898], ["Si", 0.8333, 0.3333, 0.4898], ["Si", 0.0, 0.6667, 0.4898], ["Si", 0.0, 0.1667, 0.4898], ["C", 0.1667, 0.6667, 0.476], ["C", 0.3333, 0.0, 0.476], ["C", 0.1667, 0.1667, 0.476], ["C", 0.3333, 0.5, 0.476], ["C", 0.5, 0.8333, 0.476], ["C", 0.5, 0.3333, 0.476], ["C", 0.6667, 0.6667, 0.476], ["C", 0.8333, 0.0, 0.476], ["C", 0.6667, 0.1667, 0.476], ["C", 0.8333, 0.5, 0.476], ["C", 0.0, 0.8333, 0.476], ["C", 0.0, 0.3333, 0.476], ["Si", 0.1667, 0.6667, 0.4346], ["Si", 0.3333, 0.0, 0.4346], ["Si", 0.1667, 0.1667, 0.4346], ["Si", 0.3333, 0.5, 0.4346], ["Si", 0.5, 0.8333, 0.4346], ["Si", 0.5, 0.3333, 0.4346], ["Si", 0.6667, 0.6667, 0.4346], ["Si", 0.8333, 0.0, 0.4346], ["Si", 0.6667, 0.1667, 0.4346], ["Si", 0.8333, 0.5, 0.4346], ["Si", 0.0, 0.8333, 0.4346], ["Si", 0.0, 0.3333, 0.4346], ["C", 1.0, 0.5, 0.421], ["C", 0.1667, 0.8333, 0.421], ["C", 0.0, 0.0, 0.421], ["C", 0.1667, 0.3333, 0.421], ["C", 0.3333, 0.6667, 0.421], ["C", 0.3333, 0.1667, 0.421], ["C", 0.5, 0.5, 0.421], ["C", 0.6667, 0.8333, 0.421], ["C", 0.5, 1.0, 0.421], ["C", 0.6667, 0.3333, 0.421], ["C", 0.8333, 0.6667, 0.421], ["C", 0.8333, 0.1667, 0.421], ["Si", 1.0, 0.5, 0.3795], ["Si", 0.1667, 0.8333, 0.3795], ["Si", 0.0, 0.0, 0.3795], ["Si", 0.1667, 0.3333, 0.3795], ["Si", 0.3333, 0.6667, 0.3795], ["Si", 0.3333, 0.1667, 0.3795], ["Si", 0.5, 0.5, 0.3795], ["Si", 0.6667, 0.8333, 0.3795], ["Si", 0.5, 1.0, 0.3795], ["Si", 0.6667, 0.3333, 0.3795], ["Si", 0.8333, 0.6667, 0.3795], ["Si", 0.8333, 0.1667, 0.3795], ["C", 0.1667, 0.6667, 0.3657], ["C", 0.3333, 0.0, 0.3657], ["C", 0.1667, 0.1667, 0.3657], ["C", 0.3333, 0.5, 0.3657], ["C", 0.5, 0.8333, 0.3657], ["C", 0.5, 0.3333, 0.3657], ["C", 0.6667, 0.6667, 0.3657], ["C", 0.8333, 0.0, 0.3657], ["C", 0.6667, 0.1667, 0.3657], ["C", 0.8333, 0.5, 0.3657], ["C", 0.0, 0.8333, 0.3657], ["C", 0.0, 0.3333, 0.3657], ["H", 0.1667, 0.6667, 0.3423], ["H", 0.3333, 0.0, 0.3423], ["H", 0.1667, 0.1667, 0.3423], ["H", 0.3333, 0.5, 0.3423], ["H", 0.5, 0.8333, 0.3423], ["H", 0.5, 0.3333, 0.3423], ["H", 0.6667, 0.6667, 0.3423], ["H", 0.8333, 0.0, 0.3423], ["H", 0.6667, 0.1667, 0.3423], ["H", 0.8333, 0.5, 0.3423], ["H", 0.0, 0.8333, 0.3423], ["H", 0.0, 0.3333, 0.3423], ["Si", 0.9973, 0.4978, 0.0009], ["Si", 0.1664, 0.8334, 0.9985], ["Si", 0.0011, 0.0019, 0.0008], ["Si", 0.1651, 0.3317, 0.0005], ["Si", 0.3307, 0.6651, 0.9998], ["Si", 0.3334, 0.1675, 0.9997], ["Si", 0.4999, 0.5049, 0.9988], ["Si", 0.6676, 0.8379, 0.9995], ["Si", 0.5014, 0.0041, 0.9995], ["Si", 0.6649, 0.3352, 0.0003], ["Si", 0.8343, 0.6719, 0.0003], ["Si", 0.8303, 0.1661, 0.9987], ["C", 0.1661, 0.6673, 0.0133], ["C", 0.333, 0.9998, 0.0131], ["C", 0.1676, 0.1671, 0.0138], ["C", 0.3334, 0.5007, 0.0136], ["C", 0.499, 0.8346, 0.0126], ["C", 0.4993, 0.3374, 0.0132], ["C", 0.6664, 0.6703, 0.0133], ["C", 0.8328, 0.0011, 0.0138], ["C", 0.666, 0.1696, 0.0138], ["C", 0.8314, 0.5025, 0.0133], ["C", 0.0015, 0.8345, 0.0137], ["C", 0.9975, 0.3308, 0.0141], ["Si", 0.1668, 0.667, 0.0549], ["Si", 0.3332, 0.9997, 0.0547], ["Si", 0.1668, 0.1666, 0.0551], ["Si", 0.3336, 0.5002, 0.055], ["Si", 0.4999, 0.8336, 0.0547], ["Si", 0.4998, 0.3342, 0.0548], ["Si", 0.6665, 0.6674, 0.0549], ["Si", 0.8331, 0.0002, 0.055], ["Si", 0.6666, 0.1673, 0.055], ["Si", 0.8328, 0.5004, 0.055], ["Si", 0.0004, 0.8334, 0.055], ["Si", 0.9992, 0.3323, 0.0551], ["C", 0.1667, 0.5, 0.0688], ["C", 0.3333, 0.8333, 0.0688], ["C", 0.1667, 1.0, 0.0688], ["C", 0.3333, 0.3333, 0.0688], ["C", 0.5, 0.6667, 0.0688], ["C", 0.5, 0.1667, 0.0688], ["C", 0.6667, 0.5, 0.0688], ["C", 0.8333, 0.8333, 0.0688], ["C", 0.6667, 1.0, 0.0688], ["C", 0.8333, 0.3333, 0.0688], ["C", 0.0, 0.6667, 0.0688], ["C", 0.0, 0.1667, 0.0688], ["Si", 0.1667, 0.5, 0.1103], ["Si", 0.3333, 0.8333, 0.1103], ["Si", 0.1667, 1.0, 0.1103], ["Si", 0.3333, 0.3333, 0.1103], ["Si", 0.5, 0.6667, 0.1103], ["Si", 0.5, 0.1667, 0.1103], ["Si", 0.6667, 0.5, 0.1103], ["Si", 0.8333, 0.8333, 0.1103], ["Si", 0.6667, 1.0, 0.1103], ["Si", 0.8333, 0.3333, 0.1103], ["Si", 0.0, 0.6667, 0.1103], ["Si", 0.0, 0.1667, 0.1103], ["C", 0.1667, 0.6667, 0.1241], ["C", 0.3333, 0.0, 0.1241], ["C", 0.1667, 0.1667, 0.1241], ["C", 0.3333, 0.5, 0.1241], ["C", 0.5, 0.8333, 0.1241], ["C", 0.5, 0.3333, 0.1241], ["C", 0.6667, 0.6667, 0.1241], ["C", 0.8333, 0.0, 0.1241], ["C", 0.6667, 0.1667, 0.1241], ["C", 0.8333, 0.5, 0.1241], ["C", 0.0, 0.8333, 0.1241], ["C", 0.0, 0.3333, 0.1241], ["Si", 0.1667, 0.6667, 0.1654], ["Si", 0.3333, 0.0, 0.1654], ["Si", 0.1667, 0.1667, 0.1654], ["Si", 0.3333, 0.5, 0.1654], ["Si", 0.5, 0.8333, 0.1654], ["Si", 0.5, 0.3333, 0.1654], ["Si", 0.6667, 0.6667, 0.1654], ["Si", 0.8333, 0.0, 0.1654], ["Si", 0.6667, 0.1667, 0.1654], ["Si", 0.8333, 0.5, 0.1654], ["Si", 0.0, 0.8333, 0.1654], ["Si", 0.0, 0.3333, 0.1654], ["C", 1.0, 0.5, 0.1791], ["C", 0.1667, 0.8333, 0.1791], ["C", 0.0, 0.0, 0.1791], ["C", 0.1667, 0.3333, 0.1791], ["C", 0.3333, 0.6667, 0.1791], ["C", 0.3333, 0.1667, 0.1791], ["C", 0.5, 0.5, 0.1791], ["C", 0.6667, 0.8333, 0.1791], ["C", 0.5, 1.0, 0.1791], ["C", 0.6667, 0.3333, 0.1791], ["C", 0.8333, 0.6667, 0.1791], ["C", 0.8333, 0.1667, 0.1791], ["Si", 1.0, 0.5, 0.2205], ["Si", 0.1667, 0.8333, 0.2205], ["Si", 0.0, 0.0, 0.2205], ["Si", 0.1667, 0.3333, 0.2205], ["Si", 0.3333, 0.6667, 0.2205], ["Si", 0.3333, 0.1667, 0.2205], ["Si", 0.5, 0.5, 0.2205], ["Si", 0.6667, 0.8333, 0.2205], ["Si", 0.5, 1.0, 0.2205], ["Si", 0.6667, 0.3333, 0.2205], ["Si", 0.8333, 0.6667, 0.2205], ["Si", 0.8333, 0.1667, 0.2205], ["C", 0.1667, 0.6667, 0.2343], ["C", 0.3333, 0.0, 0.2343], ["C", 0.1667, 0.1667, 0.2343], ["C", 0.3333, 0.5, 0.2343], ["C", 0.5, 0.8333, 0.2343], ["C", 0.5, 0.3333, 0.2343], ["C", 0.6667, 0.6667, 0.2343], ["C", 0.8333, 0.0, 0.2343], ["C", 0.6667, 0.1667, 0.2343], ["C", 0.8333, 0.5, 0.2343], ["C", 0.0, 0.8333, 0.2343], ["C", 0.0, 0.3333, 0.2343], ["H", 0.1667, 0.6667, 0.2578], ["H", 0.3333, 0.0, 0.2578], ["H", 0.1667, 0.1667, 0.2578], ["H", 0.3333, 0.5, 0.2578], ["H", 0.5, 0.8333, 0.2578], ["H", 0.5, 0.3333, 0.2578], ["H", 0.6667, 0.6667, 0.2578], ["H", 0.8333, 0.0, 0.2578], ["H", 0.6667, 0.1667, 0.2578], ["H", 0.8333, 0.5, 0.2578], ["H", 0.0, 0.8333, 0.2578], ["H", 0.0, 0.3333, 0.2578], ["O", 0.2642, 0.29, 0.7441], ["O", 0.6154, 0.767, 0.8106], ["Hf", 0.1795, 0.5841, 0.7699], ["O", 0.0068, 0.4247, 0.7968], ["Hf", 0.4843, 0.1629, 0.9356], ["O", 0.9452, 0.8519, 0.6862], ["O", 0.942, 0.3416, 0.852], ["Hf", 0.8238, 0.3266, 0.6646], ["O", 0.6788, 0.3378, 0.6373], ["O", 0.3706, 0.7087, 0.7491], ["Hf", 0.6839, 0.508, 0.937], ["O", 0.1655, 0.66, 0.6839], ["O", 0.4339, 0.2031, 0.7693], ["O", 0.1838, 0.3497, 0.6342], ["Hf", 0.1148, 0.5356, 0.8763], ["O", 0.477, 0.141, 0.8626], ["O", 0.4917, 0.2993, 0.7038], ["O", 0.7137, 0.6282, 0.744], ["O", 0.8596, 0.8135, 0.8472], ["Al", 0.0395, 0.5709, 0.7124], ["Hf", 0.6878, 0.4665, 0.7188], ["O", 0.5269, 0.8604, 0.9152], ["O", 0.5153, 0.3425, 0.9108], ["O", 0.441, 0.893, 0.8332], ["Hf", 0.3243, 0.1032, 0.7244], ["O", 0.1801, 0.7578, 0.7914], ["Hf", 0.1263, 0.4611, 0.9396], ["O", 0.8232, 0.0173, 0.9152], ["O", 0.6801, 0.8707, 0.6969], ["Hf", 0.4196, 0.3645, 0.6678], ["O", 0.1642, 0.831, 0.9626], ["O", 0.3224, 0.6821, 0.6355], ["O", 0.6984, 0.1568, 0.688], ["O", 0.1019, 0.4606, 0.7331], ["Hf", 0.5212, 0.8755, 0.7294], ["O", 0.6903, 0.033, 0.8601], ["Hf", 0.4885, 0.9735, 0.8797], ["O", 0.711, 0.4526, 0.8526], ["O", 0.0151, 0.3455, 0.9044], ["Hf", 0.6046, 0.1732, 0.767], ["O", 0.4951, 0.5014, 0.6347], ["O", 0.0952, 0.6147, 0.9157], ["O", 0.6679, 0.846, 0.9624], ["Hf", 0.7708, 0.6539, 0.875], ["O", 0.5138, 0.5259, 0.9622], ["Al", 0.295, 0.8383, 0.6664], ["O", 0.3007, 0.5474, 0.9092], ["O", 0.0483, 0.6617, 0.7448], ["Hf", 0.7508, 0.7494, 0.6693], ["O", 0.8108, 0.1493, 0.9638], ["Hf", 0.1535, 0.8192, 0.9194], ["O", 0.0338, 0.1506, 0.8571], ["Hf", 0.5044, 0.3317, 0.8649], ["O", 0.9821, 0.8379, 0.9073], ["O", 0.8237, 0.6809, 0.6358], ["O", 0.8083, 0.1566, 0.6364], ["Hf", 0.1188, 0.9902, 0.6652], ["O", 0.4671, 0.0314, 0.7338], ["O", 0.814, 0.5524, 0.7968], ["Al", 0.0758, 0.8111, 0.767], ["O", 0.1663, 0.9692, 0.7478], ["O", 0.3466, 0.1665, 0.9644], ["Hf", 0.8426, 0.4232, 0.8223], ["O", 0.6559, 0.3394, 0.9635], ["O", 0.1983, 0.1726, 0.6912], ["O", 0.6748, 0.6849, 0.9152], ["O", 0.1733, 0.8514, 0.6379], ["O", 0.2672, 0.4711, 0.7934], ["Hf", 0.4757, 0.6701, 0.9316], ["Hf", 0.7331, 0.6716, 0.7856], ["O", 0.2731, 0.9701, 0.6881], ["O", 0.0314, 0.6176, 0.846], ["O", 0.0015, 0.0113, 0.6341], ["O", 0.3256, 0.6497, 0.9634], ["O", 0.5593, 0.5754, 0.8634], ["O", 0.1714, 0.9662, 0.834], ["O", 0.3426, 0.0003, 0.9114], ["Hf", 0.8849, 0.1604, 0.8809], ["O", 0.9948, 0.4895, 0.9658], ["Al", 0.672, 0.0225, 0.9389], ["O", 0.2394, 0.5048, 0.8468], ["Hf", 0.8602, 0.873, 0.9357], ["O", 0.1648, 0.3348, 0.9651], ["O", 0.331, 0.1856, 0.6383], ["Hf", 0.6579, 0.9796, 0.8148], ["O", 0.7286, 0.3417, 0.7451], ["O", 0.6729, 0.8401, 0.6368], ["O", 0.8716, 0.081, 0.8121], ["O", 0.6225, 0.5515, 0.6847], ["Hf", 0.4453, 0.5691, 0.8281], ["Hf", 0.9995, 0.9859, 0.8238], ["O", 0.6907, 0.2141, 0.808], ["O", 0.3762, 0.3439, 0.8337], ["Hf", 0.2184, 0.816, 0.8344], ["Hf", 0.3406, 0.3103, 0.7855], ["O", 0.8636, 0.4908, 0.6956], ["O", 0.9471, 0.8436, 0.7872], ["O", 0.9984, 0.4813, 0.6355], ["O", 0.8138, 0.5437, 0.9053], ["O", 0.9975, 0.9945, 0.9653], ["O", 0.5261, 0.5065, 0.7934], ["O", 0.1403, 0.1822, 0.8009], ["O", 0.8277, 0.6802, 0.9637], ["O", 0.2639, 0.786, 0.8773], ["Hf", 0.6355, 0.9806, 0.6648], ["Hf", 0.0831, 0.3166, 0.8215], ["O", 0.518, 0.0181, 0.9633], ["O", 0.4457, 0.8598, 0.6872], ["O", 0.6383, 0.1327, 0.9123], ["O", 0.3105, 0.4606, 0.6871], ["Hf", 0.1802, 0.5049, 0.6583], ["Hf", 0.1554, 0.3203, 0.7129], ["O", 0.4817, 0.9804, 0.6369], ["O", 0.0154, 0.3421, 0.6831], ["O", 0.6284, 0.989, 0.7689]]}, "structure_after_r2scan": {"lattice_angstrom": [[9.228, 5.328, 0.0], [-9.228, 5.328, 0.0], [0.0, 0.0, 45.67]], "sites_fractional": [["Si", 0.9991, 0.4972, 0.5995], ["Si", 0.1658, 0.8349, 0.601], ["Si", 0.0005, 0.0022, 0.5991], ["Si", 0.1683, 0.3332, 0.5985], ["Si", 0.3335, 0.6707, 0.5994], ["Si", 0.3344, 0.1708, 0.6016], ["Si", 0.4995, 0.5016, 0.5995], ["Si", 0.6681, 0.8327, 0.5999], ["Si", 0.4966, 0.9983, 0.6009], ["Si", 0.6677, 0.3344, 0.6016], ["Si", 0.8324, 0.6684, 0.6005], ["Si", 0.8296, 0.1635, 0.5999], ["C", 0.165, 0.6677, 0.5868], ["C", 0.3324, 0.0019, 0.5875], ["C", 0.1686, 0.1675, 0.5859], ["C", 0.3339, 0.5036, 0.5858], ["C", 0.5015, 0.8347, 0.5866], ["C", 0.5013, 0.3344, 0.5872], ["C", 0.6662, 0.6671, 0.5861], ["C", 0.8325, 0.9997, 0.5862], ["C", 0.6638, 0.166, 0.587], ["C", 0.8336, 0.5008, 0.5872], ["C", 0.0004, 0.834, 0.5866], ["C", 0.998, 0.3303, 0.5861], ["Si", 0.1659, 0.6669, 0.5451], ["Si", 0.3331, 0.0007, 0.5455], ["Si", 0.1674, 0.1667, 0.5448], ["Si", 0.3337, 0.501, 0.5447], ["Si", 0.5005, 0.8334, 0.545], ["Si", 0.5002, 0.333, 0.5454], ["Si", 0.6665, 0.6668, 0.5449], ["Si", 0.833, 0.9999, 0.5449], ["Si", 0.6657, 0.1664, 0.5454], ["Si", 0.8332, 0.5, 0.5454], ["Si", 0.0003, 0.8331, 0.5452], ["Si", 0.9992, 0.3323, 0.5448], ["C", 0.1667, 0.5, 0.5312], ["C", 0.3333, 0.8333, 0.5312], ["C", 0.1667, 1.0, 0.5312], ["C", 0.3333, 0.3333, 0.5312], ["C", 0.5, 0.6667, 0.5312], ["C", 0.5, 0.1667, 0.5312], ["C", 0.6667, 0.5, 0.5312], ["C", 0.8333, 0.8333, 0.5312], ["C", 0.6667, 1.0, 0.5312], ["C", 0.8333, 0.3333, 0.5312], ["C", 0.0, 0.6667, 0.5312], ["C", 0.0, 0.1667, 0.5312], ["Si", 0.1667, 0.5, 0.4898], ["Si", 0.3333, 0.8333, 0.4898], ["Si", 0.1667, 1.0, 0.4898], ["Si", 0.3333, 0.3333, 0.4898], ["Si", 0.5, 0.6667, 0.4898], ["Si", 0.5, 0.1667, 0.4898], ["Si", 0.6667, 0.5, 0.4898], ["Si", 0.8333, 0.8333, 0.4898], ["Si", 0.6667, 1.0, 0.4898], ["Si", 0.8333, 0.3333, 0.4898], ["Si", 0.0, 0.6667, 0.4898], ["Si", 0.0, 0.1667, 0.4898], ["C", 0.1667, 0.6667, 0.476], ["C", 0.3333, 0.0, 0.476], ["C", 0.1667, 0.1667, 0.476], ["C", 0.3333, 0.5, 0.476], ["C", 0.5, 0.8333, 0.476], ["C", 0.5, 0.3333, 0.476], ["C", 0.6667, 0.6667, 0.476], ["C", 0.8333, 0.0, 0.476], ["C", 0.6667, 0.1667, 0.476], ["C", 0.8333, 0.5, 0.476], ["C", 0.0, 0.8333, 0.476], ["C", 0.0, 0.3333, 0.476], ["Si", 0.1667, 0.6667, 0.4346], ["Si", 0.3333, 0.0, 0.4346], ["Si", 0.1667, 0.1667, 0.4346], ["Si", 0.3333, 0.5, 0.4346], ["Si", 0.5, 0.8333, 0.4346], ["Si", 0.5, 0.3333, 0.4346], ["Si", 0.6667, 0.6667, 0.4346], ["Si", 0.8333, 0.0, 0.4346], ["Si", 0.6667, 0.1667, 0.4346], ["Si", 0.8333, 0.5, 0.4346], ["Si", 0.0, 0.8333, 0.4346], ["Si", 0.0, 0.3333, 0.4346], ["C", 1.0, 0.5, 0.421], ["C", 0.1667, 0.8333, 0.421], ["C", 0.0, 0.0, 0.421], ["C", 0.1667, 0.3333, 0.421], ["C", 0.3333, 0.6667, 0.421], ["C", 0.3333, 0.1667, 0.421], ["C", 0.5, 0.5, 0.421], ["C", 0.6667, 0.8333, 0.421], ["C", 0.5, 1.0, 0.421], ["C", 0.6667, 0.3333, 0.421], ["C", 0.8333, 0.6667, 0.421], ["C", 0.8333, 0.1667, 0.421], ["Si", 1.0, 0.5, 0.3795], ["Si", 0.1667, 0.8333, 0.3795], ["Si", 0.0, 0.0, 0.3795], ["Si", 0.1667, 0.3333, 0.3795], ["Si", 0.3333, 0.6667, 0.3795], ["Si", 0.3333, 0.1667, 0.3795], ["Si", 0.5, 0.5, 0.3795], ["Si", 0.6667, 0.8333, 0.3795], ["Si", 0.5, 1.0, 0.3795], ["Si", 0.6667, 0.3333, 0.3795], ["Si", 0.8333, 0.6667, 0.3795], ["Si", 0.8333, 0.1667, 0.3795], ["C", 0.1667, 0.6667, 0.3657], ["C", 0.3333, 0.0, 0.3657], ["C", 0.1667, 0.1667, 0.3657], ["C", 0.3333, 0.5, 0.3657], ["C", 0.5, 0.8333, 0.3657], ["C", 0.5, 0.3333, 0.3657], ["C", 0.6667, 0.6667, 0.3657], ["C", 0.8333, 0.0, 0.3657], ["C", 0.6667, 0.1667, 0.3657], ["C", 0.8333, 0.5, 0.3657], ["C", 0.0, 0.8333, 0.3657], ["C", 0.0, 0.3333, 0.3657], ["H", 0.1667, 0.6667, 0.3423], ["H", 0.3333, 0.0, 0.3423], ["H", 0.1667, 0.1667, 0.3423], ["H", 0.3333, 0.5, 0.3423], ["H", 0.5, 0.8333, 0.3423], ["H", 0.5, 0.3333, 0.3423], ["H", 0.6667, 0.6667, 0.3423], ["H", 0.8333, 0.0, 0.3423], ["H", 0.6667, 0.1667, 0.3423], ["H", 0.8333, 0.5, 0.3423], ["H", 0.0, 0.8333, 0.3423], ["H", 0.0, 0.3333, 0.3423], ["Si", 0.9978, 0.4958, 0.001], ["Si", 0.1666, 0.8312, 0.9986], ["Si", 0.0012, 0.9996, 0.0008], ["Si", 0.1656, 0.3294, 0.0008], ["Si", 0.331, 0.6626, 0.9999], ["Si", 0.3342, 0.1649, 0.9995], ["Si", 0.5003, 0.5019, 0.9991], ["Si", 0.6681, 0.8352, 0.9997], ["Si", 0.502, 0.0011, 0.9997], ["Si", 0.6654, 0.3321, 0.0006], ["Si", 0.8344, 0.6691, 0.0005], ["Si", 0.8307, 0.1636, 0.9989], ["C", 0.1663, 0.6654, 0.0133], ["C", 0.3334, 0.9975, 0.013], ["C", 0.1682, 0.1648, 0.0137], ["C", 0.3337, 0.4986, 0.0136], ["C", 0.4993, 0.8321, 0.0126], ["C", 0.4996, 0.3348, 0.0132], ["C", 0.6667, 0.668, 0.0134], ["C", 0.8334, 0.9991, 0.0138], ["C", 0.6664, 0.1671, 0.0139], ["C", 0.8319, 0.5002, 0.0134], ["C", 0.0018, 0.8325, 0.0136], ["C", 0.9979, 0.329, 0.0141], ["Si", 0.1669, 0.6667, 0.0548], ["Si", 0.3332, 0.9992, 0.0546], ["Si", 0.167, 0.1662, 0.0551], ["Si", 0.3336, 0.4997, 0.055], ["Si", 0.4998, 0.8331, 0.0547], ["Si", 0.4996, 0.3337, 0.0548], ["Si", 0.6665, 0.667, 0.0549], ["Si", 0.8332, 0.9998, 0.055], ["Si", 0.6667, 0.1669, 0.055], ["Si", 0.8328, 0.4999, 0.0551], ["Si", 0.0005, 0.833, 0.055], ["Si", 0.9991, 0.3318, 0.0551], ["C", 0.1667, 0.5, 0.0688], ["C", 0.3333, 0.8333, 0.0688], ["C", 0.1667, 1.0, 0.0688], ["C", 0.3333, 0.3333, 0.0688], ["C", 0.5, 0.6667, 0.0688], ["C", 0.5, 0.1667, 0.0688], ["C", 0.6667, 0.5, 0.0688], ["C", 0.8333, 0.8333, 0.0688], ["C", 0.6667, 1.0, 0.0688], ["C", 0.8333, 0.3333, 0.0688], ["C", 0.0, 0.6667, 0.0688], ["C", 0.0, 0.1667, 0.0688], ["Si", 0.1667, 0.5, 0.1103], ["Si", 0.3333, 0.8333, 0.1103], ["Si", 0.1667, 1.0, 0.1103], ["Si", 0.3333, 0.3333, 0.1103], ["Si", 0.5, 0.6667, 0.1103], ["Si", 0.5, 0.1667, 0.1103], ["Si", 0.6667, 0.5, 0.1103], ["Si", 0.8333, 0.8333, 0.1103], ["Si", 0.6667, 1.0, 0.1103], ["Si", 0.8333, 0.3333, 0.1103], ["Si", 0.0, 0.6667, 0.1103], ["Si", 0.0, 0.1667, 0.1103], ["C", 0.1667, 0.6667, 0.1241], ["C", 0.3333, 0.0, 0.1241], ["C", 0.1667, 0.1667, 0.1241], ["C", 0.3333, 0.5, 0.1241], ["C", 0.5, 0.8333, 0.1241], ["C", 0.5, 0.3333, 0.1241], ["C", 0.6667, 0.6667, 0.1241], ["C", 0.8333, 0.0, 0.1241], ["C", 0.6667, 0.1667, 0.1241], ["C", 0.8333, 0.5, 0.1241], ["C", 0.0, 0.8333, 0.1241], ["C", 0.0, 0.3333, 0.1241], ["Si", 0.1667, 0.6667, 0.1654], ["Si", 0.3333, 0.0, 0.1654], ["Si", 0.1667, 0.1667, 0.1654], ["Si", 0.3333, 0.5, 0.1654], ["Si", 0.5, 0.8333, 0.1654], ["Si", 0.5, 0.3333, 0.1654], ["Si", 0.6667, 0.6667, 0.1654], ["Si", 0.8333, 0.0, 0.1654], ["Si", 0.6667, 0.1667, 0.1654], ["Si", 0.8333, 0.5, 0.1654], ["Si", 0.0, 0.8333, 0.1654], ["Si", 0.0, 0.3333, 0.1654], ["C", 1.0, 0.5, 0.1791], ["C", 0.1667, 0.8333, 0.1791], ["C", 0.0, 0.0, 0.1791], ["C", 0.1667, 0.3333, 0.1791], ["C", 0.3333, 0.6667, 0.1791], ["C", 0.3333, 0.1667, 0.1791], ["C", 0.5, 0.5, 0.1791], ["C", 0.6667, 0.8333, 0.1791], ["C", 0.5, 1.0, 0.1791], ["C", 0.6667, 0.3333, 0.1791], ["C", 0.8333, 0.6667, 0.1791], ["C", 0.8333, 0.1667, 0.1791], ["Si", 1.0, 0.5, 0.2205], ["Si", 0.1667, 0.8333, 0.2205], ["Si", 0.0, 0.0, 0.2205], ["Si", 0.1667, 0.3333, 0.2205], ["Si", 0.3333, 0.6667, 0.2205], ["Si", 0.3333, 0.1667, 0.2205], ["Si", 0.5, 0.5, 0.2205], ["Si", 0.6667, 0.8333, 0.2205], ["Si", 0.5, 1.0, 0.2205], ["Si", 0.6667, 0.3333, 0.2205], ["Si", 0.8333, 0.6667, 0.2205], ["Si", 0.8333, 0.1667, 0.2205], ["C", 0.1667, 0.6667, 0.2343], ["C", 0.3333, 0.0, 0.2343], ["C", 0.1667, 0.1667, 0.2343], ["C", 0.3333, 0.5, 0.2343], ["C", 0.5, 0.8333, 0.2343], ["C", 0.5, 0.3333, 0.2343], ["C", 0.6667, 0.6667, 0.2343], ["C", 0.8333, 0.0, 0.2343], ["C", 0.6667, 0.1667, 0.2343], ["C", 0.8333, 0.5, 0.2343], ["C", 0.0, 0.8333, 0.2343], ["C", 0.0, 0.3333, 0.2343], ["H", 0.1667, 0.6667, 0.2578], ["H", 0.3333, 0.0, 0.2578], ["H", 0.1667, 0.1667, 0.2578], ["H", 0.3333, 0.5, 0.2578], ["H", 0.5, 0.8333, 0.2578], ["H", 0.5, 0.3333, 0.2578], ["H", 0.6667, 0.6667, 0.2578], ["H", 0.8333, 0.0, 0.2578], ["H", 0.6667, 0.1667, 0.2578], ["H", 0.8333, 0.5, 0.2578], ["H", 0.0, 0.8333, 0.2578], ["H", 0.0, 0.3333, 0.2578], ["O", 0.2708, 0.2841, 0.7442], ["O", 0.6182, 0.7542, 0.8104], ["Hf", 0.1844, 0.5731, 0.7701], ["O", 0.0155, 0.4128, 0.7977], ["Hf", 0.4877, 0.1561, 0.936], ["O", 0.946, 0.843, 0.6863], ["O", 0.9491, 0.3326, 0.8524], ["Hf", 0.8277, 0.3219, 0.6642], ["O", 0.6795, 0.3351, 0.6377], ["O", 0.374, 0.6996, 0.7486], ["Hf", 0.6848, 0.5014, 0.9374], ["O", 0.1687, 0.652, 0.6845], ["O", 0.4345, 0.1894, 0.7702], ["O", 0.1821, 0.3443, 0.6339], ["Hf", 0.1209, 0.5295, 0.8772], ["O", 0.4834, 0.1338, 0.8623], ["O", 0.4953, 0.2912, 0.7042], ["O", 0.7169, 0.6154, 0.7451], ["O", 0.866, 0.7983, 0.8465], ["Al", 0.0431, 0.5581, 0.7128], ["Hf", 0.692, 0.4572, 0.7191], ["O", 0.5297, 0.8532, 0.9152], ["O", 0.5203, 0.3352, 0.9106], ["O", 0.4447, 0.8783, 0.8337], ["Hf", 0.3272, 0.0925, 0.7242], ["O", 0.1858, 0.7462, 0.7915], ["Hf", 0.1269, 0.4562, 0.9404], ["O", 0.8255, 0.009, 0.9155], ["O", 0.6836, 0.866, 0.6968], ["Hf", 0.428, 0.359, 0.6678], ["O", 0.164, 0.8277, 0.9626], ["O", 0.3221, 0.6787, 0.6358], ["O", 0.7034, 0.1528, 0.6879], ["O", 0.1067, 0.4497, 0.7336], ["Hf", 0.525, 0.8667, 0.729], ["O", 0.6959, 0.0261, 0.8599], ["Hf", 0.4937, 0.9663, 0.8798], ["O", 0.7154, 0.44, 0.8529], ["O", 0.0194, 0.3391, 0.9047], ["Hf", 0.6057, 0.1618, 0.7672], ["O", 0.4961, 0.5, 0.6352], ["O", 0.1001, 0.6114, 0.9159], ["O", 0.6685, 0.8418, 0.9624], ["Hf", 0.7762, 0.6436, 0.8754], ["O", 0.5148, 0.5212, 0.9624], ["Al", 0.2966, 0.8281, 0.666], ["O", 0.3033, 0.5418, 0.9094], ["O", 0.0512, 0.6483, 0.7453], ["Hf", 0.7523, 0.743, 0.6691], ["O", 0.812, 0.1456, 0.9639], ["Hf", 0.1569, 0.8151, 0.9196], ["O", 0.0334, 0.1384, 0.8573], ["Hf", 0.5068, 0.3227, 0.8651], ["O", 0.9845, 0.8316, 0.9073], ["O", 0.8252, 0.6771, 0.6356], ["O", 0.8107, 0.1535, 0.6362], ["Hf", 0.1199, 0.9806, 0.6652], ["O", 0.472, 0.0234, 0.7334], ["O", 0.8216, 0.5403, 0.7969], ["Al", 0.0808, 0.7984, 0.7673], ["O", 0.172, 0.9563, 0.7479], ["O", 0.3492, 0.1619, 0.9642], ["Hf", 0.8479, 0.4108, 0.8227], ["O", 0.6573, 0.3342, 0.9637], ["O", 0.1995, 0.1606, 0.6918], ["O", 0.6759, 0.6762, 0.9151], ["O", 0.1741, 0.8447, 0.6378], ["O", 0.2779, 0.4658, 0.7938], ["Hf", 0.4774, 0.6633, 0.9322], ["Hf", 0.7391, 0.6595, 0.7866], ["O", 0.276, 0.961, 0.6878], ["O", 0.0361, 0.608, 0.8464], ["O", 0.0042, 0.0058, 0.6345], ["O", 0.3264, 0.6459, 0.9634], ["O", 0.5661, 0.5648, 0.8633], ["O", 0.179, 0.9572, 0.8336], ["O", 0.3467, 0.9946, 0.9115], ["Hf", 0.8874, 0.1523, 0.8816], ["O", 0.9953, 0.4862, 0.9658], ["Al", 0.6752, 0.0149, 0.9394], ["O", 0.247, 0.5015, 0.8474], ["Hf", 0.8619, 0.8643, 0.9362], ["O", 0.1658, 0.3308, 0.9653], ["O", 0.3341, 0.1821, 0.6382], ["Hf", 0.6608, 0.9682, 0.8146], ["O", 0.7289, 0.331, 0.7456], ["O", 0.6748, 0.8367, 0.6368], ["O", 0.8696, 0.054, 0.8113], ["O", 0.6289, 0.5441, 0.6847], ["Hf", 0.4513, 0.561, 0.8284], ["Hf", 0.0043, 0.9748, 0.8237], ["O", 0.6967, 0.2021, 0.8079], ["O", 0.3721, 0.3336, 0.8348], ["Hf", 0.223, 0.8056, 0.8345], ["Hf", 0.3446, 0.301, 0.7855], ["O", 0.8674, 0.4819, 0.6961], ["O", 0.9531, 0.8309, 0.7874], ["O", 0.0025, 0.4779, 0.6357], ["O", 0.8177, 0.5358, 0.9062], ["O", 0.9969, 0.9903, 0.9652], ["O", 0.5344, 0.4903, 0.7952], ["O", 0.1446, 0.1743, 0.8013], ["O", 0.8272, 0.6754, 0.9639], ["O", 0.268, 0.7807, 0.8776], ["Hf", 0.6375, 0.9763, 0.6645], ["Hf", 0.0976, 0.3129, 0.8233], ["O", 0.5194, 0.0123, 0.9634], ["O", 0.4485, 0.8516, 0.6868], ["O", 0.6428, 0.1252, 0.9125], ["O", 0.3136, 0.4494, 0.6872], ["Hf", 0.1847, 0.4983, 0.6586], ["Hf", 0.1578, 0.3084, 0.7127], ["O", 0.4841, 0.9777, 0.6369], ["O", 0.0196, 0.3377, 0.6834], ["O", 0.6294, 0.9772, 0.7688]]}, "definitions": "The barrier for holes is the channel's valence edge less the insulator's, and that for electrons is the insulator's conduction edge less the channel's. By our own rule, the glass's valence edge passes over one filled level for every 20 anions, which in oxides usually puts it 0.2 to 0.7 eV under the highest, and with nitrogen can put it further. Its conduction edge passes over up to as many empty levels that are spread over fewer than ten atoms.", "run_times": ["r²SCAN and HSE06 on the channel's crystal (8 atoms): 8 s on 16 vCPUs (Intel Xeon).", "melt, quench and vibrations of the glass with PET-MAD, 6 runs (103 atoms): 2,058 to 2,235 s each on 4 vCPUs (AMD EPYC).", "r²SCAN relaxation of the glass in the DFT code, 6 runs (103 atoms): 117 to 565 s each on 16 vCPUs (AMD EPYC, Intel Xeon).", "levels of the glass in the DFT code, once with HSE06 and twice with dielectric-dependent PBE0, 6 runs (103 atoms): 446 to 1,844 s each on 16 vCPUs (AMD EPYC, Intel Xeon).", "melt and quench of the insulator on the channel with PET-MAD, 10 runs (283 atoms): 1,104 to 4,761 s each on 16 vCPUs (AMD EPYC, Intel Xeon).", "r²SCAN relaxation of the stack in the DFT code, 10 runs (379 atoms): 245 to 524 s each on 16 vCPUs (AMD EPYC, Intel Xeon)."]}